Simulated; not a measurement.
{"formula": "Ni5S4", "space_group": "I-42m", "property": "plasma frequency and Fermi velocity", "method": {"name": "r²SCAN", "program": "The DFT code and BoltzTraP2 26.3.1", "known_error": "In our tests on 28 metals, its plasma frequencies missed the measured ones by 13% in the median and were mostly too high, most of all in the magnets Fe and FeSn, at 1.7 and 2.6 times the measured."}, "notes": ["BoltzTraP2 interpolated the bands from 990 irreducible k-points. The sums over the Fermi surface are at 300 K, without spin–orbit coupling. The plasma frequency is Drude's, unscreened. All electrons are taken to have one mean free path λ, which isn't calculated. Correlations that make electrons heavier are left out.", "These are the figures of the magnetic order that is given, and can change much with that order."], "caution": "The crystal's structure or ground state is in some doubt; see the notes after the results.", "values": {"plasma_frequency_eV": 3.24, "rms_fermi_velocity_1e5_m_per_s": 2.63, "resistivity_times_mean_free_path_1e-16_ohm_m2": 13.1, "lowest_plasma_frequency_eV": 2.96, "highest_plasma_frequency_eV": 3.37, "resistivity_times_mean_free_path_along_best_axis_1e-16_ohm_m2": 12.2, "resistivity_times_mean_free_path_along_worst_axis_1e-16_ohm_m2": 15.6, "spin_polarisation_of_current_percent": 0}, "structure": {"cell": {"a": 4.998, "c": 10.398}, "sites": [["Ni", "2a", 0, 0, 0], ["Ni", "4c", 0, 0.5, 0], ["Ni", "4e", 0, 0, 0.2347], ["S", "8i", 0.2349, 0.2349, 0.3724]], "relaxed_in": "r²SCAN", "starting_structure": "a calculated one from the Alexandria database"}, "ground_state": {"method": "r²SCAN", "program": "dft", "energy_above_hull_meV_per_atom": 62, "magnetic_order": "ferromagnetic", "kind_of_order_is_decided_in_this_method": false}, "notes_on_the_results": {"notes": ["The plasma frequency is 3.37 eV in the ab plane and 2.96 along c, with a root mean square of 3.24.", "The resistivity times λ is 12.2 × 10⁻¹⁶ Ω m² in the ab plane and 15.6 along c, with a harmonic mean of 13.1.", "The mean plasma frequency is 2.29 eV for the majority spin and 2.30 eV for the minority spin, which add in squares. In these sums the two spins have 0.43 and 0.40 states per eV and atom, with root-mean-square velocities of 2.59 and 2.68 × 10⁵ m/s. With one relaxation time, the current's spin polarisation is 0%.", "The remaining notes are on the crystal's structure and ground state.", "The magnetic order is undecided, since the lowest states are too close to rank with confidence. DFT often gives a metal weak moments that the real one lacks, so this one's may not be real."]}, "run_times": {"this_property": ["r²SCAN single point with band energies, 8 runs (9 atoms, 784 k-points, spin-polarised): from 20 s (bands at 66 k-points) to 54 s (bands at 495 k-points) on 16 vCPUs (AMD EPYC), summing to 5.4 min.", "BoltzTraP2, band interpolation and Boltzmann transport, 4 runs (9 atoms): from 7 s (16 bands, 153 irreducible k-points) to 16 s (16 bands, 990 irreducible k-points) on 4 vCPUs (AMD EPYC), summing to 41 s.", "Together these used 90 vCPU-minutes."]}}